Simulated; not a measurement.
{"formula": "MgFeGa4", "space_group": "Pmma", "property": "plasma frequency and Fermi velocity", "method": {"name": "r²SCAN", "program": "The DFT code and BoltzTraP2 26.3.1", "known_error": "In our tests on 28 metals, its plasma frequencies missed the measured ones by 13% in the median and were mostly too high, most of all in the magnets Fe and FeSn, at 1.7 and 2.6 times the measured."}, "notes": ["BoltzTraP2 interpolated the bands from 196 irreducible k-points. The sums over the Fermi surface are at 300 K, without spin–orbit coupling. The plasma frequency is Drude's, unscreened. All electrons are taken to have one mean free path λ, which isn't calculated. Correlations that make electrons heavier are left out.", "These are the figures of the magnetic order that is given, and can change much with that order.", "The remaining notes are on the crystal's structure and ground state.", "r²SCAN puts the magnetic metals Cr, Fe and Co too low in energy beside many of their compounds, so one that has been made can seem unstable, most of all where that element is among its competing phases.", "r²SCAN can give a metal moments that are too large, or that the real one lacks, and can choose the wrong order."], "values": {"plasma_frequency_eV": 3.03, "rms_fermi_velocity_1e5_m_per_s": 4.84, "resistivity_times_mean_free_path_1e-16_ohm_m2": 28.2, "lowest_plasma_frequency_eV": 2.12, "highest_plasma_frequency_eV": 3.97, "resistivity_times_mean_free_path_along_best_axis_1e-16_ohm_m2": 16.5, "resistivity_times_mean_free_path_along_worst_axis_1e-16_ohm_m2": 52.5}, "structure": {"cell": {"a": 8.108, "b": 3.459, "c": 6.846}, "sites": [["Mg", "2e", 0.25, 0, 0.4225], ["Fe", "2e", 0.25, 0, 0.8183], ["Ga", "2a", 0, 0, 0], ["Ga", "2f", 0.25, 0.5, 0.0864], ["Ga", "4j", 0.0565, 0.5, 0.6813]], "relaxed_in": "r²SCAN", "starting_structure": "a guess, made by putting other elements into a known structure and scaling its cell"}, "ground_state": {"method": "r²SCAN", "program": "dft", "energy_above_hull_meV_per_atom": 56, "magnetic_order": "antiferromagnetic"}, "notes_on_the_results": {"notes": ["The plasma frequency is 3.97 eV along b, 2.70 along c and 2.12 along a, with a root mean square of 3.03. On their own k-mesh, these sums have 0.24 states per eV and atom at the Fermi level.", "The resistivity times λ is 16.5 × 10⁻¹⁶ Ω m² along b, 37.6 along c and 52.5 along a, with a harmonic mean of 28.2."]}, "run_times": {"this_property": ["r²SCAN single point with band energies, 3 runs (12 atoms, 420 k-points, spin-polarised): from 36 s (bands at 84 k-points) to 65 s (bands at 320 k-points) on 16 vCPUs (AMD EPYC), summing to 2.5 min.", "BoltzTraP2, band interpolation and Boltzmann transport, 2 runs (12 atoms): 7 s (8 bands, 84 irreducible k-points) and 7 s (10 bands, 196 irreducible k-points) on 4 vCPUs (AMD EPYC).", "Together these used 41 vCPU-minutes."]}}